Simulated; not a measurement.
{"formula": "CsC6HO4Cl2·2H2O", "space_group": "P2_1/c", "property": "Bader charges", "method": {"name": "r²SCAN+rVV10, with Bader's analysis of the density", "program": "our DFT code", "known_error": "In our tests on over 100 crystals, our DFT code's and VASP's mean charges of an element differed by 0.01 e in the median, and by about 0.3 e at most, in perchlorates, where our DFT code's match a calculation with all the electrons."}, "notes": ["Sites are numbered by element in the order of the structure's list, and are given only where an element's atoms differ by 0.05 e or more.", "A Bader charge is not an oxidation state: in a salt it's usually smaller, and in an alloy it also counts how the atoms share the space.", "Our own script averages the atoms' charges, and gives any maximum of the density on a bond between two like atoms of a non-metal or metalloid to those atoms.", "The remaining notes are on the crystal's structure and ground state.", "The gap in r²SCAN+rVV10 is typically 20 to 30% too narrow, by our tests."], "caution": "The crystal's structure or ground state is in some doubt; see the notes after the results.", "values": {"mean_charges_e": {"Cs": 0.91, "H": 0.64, "C": 0.62, "O": -1.22, "Cl": -0.24}, "charges_of_unlike_sites_e": {"H1": 0.63, "H2": 0.6, "H3": 0.64, "H4": 0.64, "H5": 0.68, "C1": 1.0, "C2": 0.1, "C3": 0.02, "C4": 0.96, "C5": 0.71, "C6": 0.95, "O1": -1.23, "O2": -1.21, "O3": -1.2, "O4": -1.27, "O5": -1.23, "O6": -1.21}, "mean_basin_volumes_Å3": {"Cs": 35.4, "H": 1.8, "C": 7.3, "O": 17.3, "Cl": 26.7}}, "structure": {"cell": {"a": 9.332, "b": 6.799, "c": 17.34, "beta": 116.81}, "sites": [["Cs", "4e", 0.1771, 0.0585, 0.1438], ["H", "4e", 0.0631, 0.1263, 0.4443], ["H", "4e", 0.0867, 0.6384, 0.0392], ["H", "4e", 0.2315, 0.5347, 0.1786], ["H", "4e", 0.3756, 0.0332, 0.7705], ["H", "4e", 0.4529, 0.0746, 0.6713], ["C", "4e", 0.3011, 0.6899, 0.4758], ["C", "4e", 0.3022, 0.7386, 0.8985], ["C", "4e", 0.3991, 0.2384, 0.9479], ["C", "4e", 0.4003, 0.1849, 0.5235], ["C", "4e", 0.4402, 0.6778, 0.8966], ["C", "4e", 0.4637, 0.6688, 0.5571], ["O", "4e", 0.0541, 0.6222, 0.0844], ["O", "4e", 0.1782, 0.6437, 0.4811], ["O", "4e", 0.2809, 0.1228, 0.5304], ["O", "4e", 0.3338, 0.0338, 0.7078], ["O", "4e", 0.4381, 0.6101, 0.8259], ["O", "4e", 0.4625, 0.5913, 0.6218], ["Cl", "4e", 0.1225, 0.7293, 0.8054], ["Cl", "4e", 0.2173, 0.2291, 0.8561]], "relaxed_in": "r²SCAN+rVV10", "starting_structure": "a measured one from the Crystallography Open Database"}, "ground_state": {"method": "r²SCAN+rVV10", "program": "our DFT code", "energy_above_hull_meV_per_atom": 233, "magnetic_order": "none"}, "notes_on_the_results": {"notes": ["The remaining notes are on the crystal's structure and ground state.", "Its volume ends 6% smaller than in the measured structure from which it began."]}, "run_times": {"this_property": ["Our DFT code, r²SCAN+rVV10 single point with Bader charges (80 atoms, 50 k-points): 76 s on 16 vCPUs (AMD EPYC)."]}}